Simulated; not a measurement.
{"material": "Hf0.5Zr0.5O2 with Te on 12.5% of the cation sites, stress-free", "series": ["Hf0.5Zr0.5O2 with 4 X on cation sites, in a cell of 32 formula units, stress-free: the element X changes", "Hf0.5Zr0.5O2 with n Te on cation sites, in a cell of 32 formula units, stress-free: the number n changes", "Fluorite oxides with 4 Te on cation sites, in a cell of 32 formula units, stress-free: the host changes"], "method": "Plane-wave PAW DFT in our DFT code, with static nuclei, in a neutral periodic cell of 32 formula units, Hf14Zr14Te4O64. Structures were searched with the learned potential PET-MAD, which also proposed the steps, and relaxed on r²SCAN+rVV10's forces at the k-point (¼, ¼, ¼). Values in r²SCAN, PBEsol and LDA are each relaxed again in that functional, on its own lattice, and HSE06's are single points on the r²SCAN+rVV10 structures. Energies, gaps and charges are taken on four k-points that include Γ, after a search for lower electronic states, which also tries spin in the main method, and in the others if the gap is narrow. A gap is between the last filled and the first empty level there, a defect's included. The smooth cutoff is centred at 570 eV, or 510 eV in HSE06. The cell's edges are free and its angles held. The polar phase's long axis is a, its polar and spacer layers alternate along b, and its polar axis is c. Space groups are those of the pure oxides. The starting state was tested for a plateau by relaxing its atoms further, towards 0.001 eV/Å, and then its cell if they moved, and any fall of over 0.5 meV per formula unit was kept. The reversed states and any minimum on a route weren't tested so. The cations are in one fixed quasi-random arrangement. Coordinations are Hoppe's effective ones, with their weighted bond lengths. The dopants' and vacancies' sites aren't searched again in the reversed state, so it can differ in energy. Uniform reversal is a climbing elastic band on which the rows of anions along c are held in step, as is the ions' net shift along a and b. The atoms are otherwise free. A barrier is its top over the starting state. That top wasn't tested for a second unstable direction, so a lower way may lie beside it. The polarisation is half the charge that a reversal moves along c, by Berry phases. Those phases, and the images' and the reversed state's energies, are at (¼, ¼, ¼). The steepest slope is the field along c at which the band's own path would run downhill throughout. Nothing is relaxed in a field, so it only estimates the intrinsic coercive field. Real films switch by nuclei and moving walls, at lower fields. The free path holds no atoms, and its barrier depends on the cell's size. It was searched with PET-MAD, on which its way between the saddles rests. The other methods have only the saddle that is highest in the main one.", "known_errors": ["The checks against measurements give mean differences, for r²SCAN+rVV10 unless another method is named. Our marks were set beforehand. A value's is in brackets, and changes between compositions or stresses have to be within 50% of their size, with 80% going the right way.", "The polarisation by the tetragonal route, against spontaneous ones inferred from Y-doped HfO2 films: 12% off on 3 values (mark 20%). This met our marks.", "That polarisation, against √3 times the remanent one of (111) HfO2 films with Ce, Y or Zr: 2.1 times as large on 5 values (mark 20%); the changes are 46% off; 2 of 2 go the right way. This missed our marks. A remanent value counts only the part of a film that is polar and switches.", "The steepest slope of a uniform reversal's energy against its polarisation, on the route where it's least, against the coercive fields along c of (111) HfO2 films with Ce, Y or Zr: 7.7 times as large on 5 values (mark 50%). This missed our marks. Films switch by nuclei and moving walls.", "Barriers have no measured values. Other dopants weren't checked, nor the effects of vacancies or strain.", "VASP's r²SCAN+rVV10 differs by 4% on 22 barriers (of 74 meV per formula unit on average).", "In undoped crystals, on 24 barriers (of 106 meV per formula unit on average), the differences from the RPA are 5% for r²SCAN+rVV10, 7% for r²SCAN, 5% for PBEsol, 9% for LDA and 12% for HSE06.", "The free path is searched twice, the second time harder, and the lower sound one is kept. ", "Our DFT code warns that the Berry phases' mesh is coarse, but 2×2×4 k-points changed 15 polarisations by 0.3% at most.", "Another quasi-random arrangement of the dopants changed 48 uniform barriers by 11% on average, and 37 meV per formula unit at most."], "starting_state": {"r²SCAN+rVV10": {"a_b_c_A": [5.307, 5.069, 5.077], "volume_per_cation_site_A3": 34.14, "by_element": {"Te": {"coordination": 4.6, "bond_A": 2.066, "bader_charge_e": 2.47}, "Hf": {"coordination": 6.8, "bond_A": 2.137, "bader_charge_e": 2.73}, "Zr": {"coordination": 6.7, "bond_A": 2.149, "bader_charge_e": 2.69}, "O": {"coordination": 3.3, "bond_A": 2.134, "bader_charge_e": -1.34}}, "mean_anion_shifts_from_fluorite_A": {"tetragonal_along_a": 0.362, "polar_along_c": 0.267, "antipolar_along_c": 0.313}}, "gap_eV": {"r²SCAN+rVV10": 3.4, "HSE06": 4.26}}, "uniform_reversal": {"by the tetragonal structure": {"motion": "The threefold oxygens go back through their fluorite sites, and the same layers end polar.", "barrier_meV_per_formula_unit": {"r²SCAN+rVV10": 78.1, "r²SCAN": 72.7, "PBEsol": 73.8, "LDA": 74.9, "HSE06": 68.6}, "polarisation_uC_per_cm2": {"r²SCAN+rVV10": 43.9, "r²SCAN": 42.1, "PBEsol": 45.2, "LDA": 47.3}, "steepest_slope_as_a_field_there_and_back_MV_per_cm": {"r²SCAN+rVV10": [23.5, 38.6], "r²SCAN": [20.7, 39.1], "PBEsol": [24.2, 28.9], "LDA": [25.4, 32.1]}, "reversed_state's_energy_meV_per_formula_unit": {"r²SCAN+rVV10": 1.1, "r²SCAN": 1.3, "PBEsol": 1.7, "LDA": 1.5}, "r²SCAN+rVV10": {"tetragonal_minimum": "a distorted one, in which only 43% of the Hf and Zr that could have eight bonds keep them", "anions'_mean_travel_against_the_cations_A": 0.532, "effective_charge_of_an_anion_over_that_travel_e": -1.76, "images": {"charge_switched_uC_per_cm2": [0.0, 4.5, 9.3, 15.6, 23.7, 30.7, 36.6, 42.5, 50.0, 60.1, 70.2, 75.5, 81.3, 85.1, 87.7], "energy_meV_per_formula_unit": [0.0, 10.1, 34.1, 57.1, 66.3, 59.6, 52.4, 60.7, 67.3, 73.5, 78.5, 69.3, 47.6, 16.5, 1.1], "largest_force_left_eV_per_A": 0.07}}, "top": {"r²SCAN+rVV10": {"a_b_c_A": [5.287, 5.12, 5.107], "volume_per_cation_site_A3": 34.56, "by_element": {"Te": {"coordination": 4.2, "bond_A": 2.034, "bader_charge_e": 2.47}, "Hf": {"coordination": 6.5, "bond_A": 2.132, "bader_charge_e": 2.73}, "Zr": {"coordination": 6.5, "bond_A": 2.142, "bader_charge_e": 2.69}, "O": {"coordination": 3.1, "bond_A": 2.126, "bader_charge_e": -1.34}}, "mean_anion_shifts_from_fluorite_A": {"tetragonal_along_a": 0.321, "polar_along_c": -0.147, "antipolar_along_c": -0.159}}, "gap_eV": {"r²SCAN+rVV10": 3.32, "HSE06": 4.17}}}, "with the layers changing roles": {"motion": "The spacer layers turn polar as the polar ones turn into spacers. Halfway is the Pbcn structure, or the tetragonal one where the antipolar shift vanishes.", "barrier_meV_per_formula_unit": {"r²SCAN+rVV10": 116.1, "r²SCAN": 78.1, "PBEsol": 100.8, "HSE06": 60.2}, "HSE06_along_the_band": {"about": "The r²SCAN+rVV10 top is image 5, where the start is 0. HSE06 was run on each inner image whose r²SCAN+rVV10 energy over the start is positive and exceeds 80% of HSE06's at that top, and its highest counts as its top. Its own path wasn't relaxed.", "energy_by_image_meV_per_formula_unit": {"2": 37.9, "3": 57.0, "4": 58.1, "5": 55.6, "6": 51.5, "7": 54.1, "8": 60.2, "9": 55.8, "10": 37.5}}, "another_way": "In r²SCAN+rVV10 this band keeps an antipolar shift halfway, as the Pbcn structure does. A second band to the same state, begun by the tetragonal structure, has a barrier of 99.1 meV per formula unit. So this route's other values aren't for the lowest way to that state.", "polarisation_uC_per_cm2": {"r²SCAN+rVV10": 44.1, "r²SCAN": 42.3, "PBEsol": 45.3, "LDA": 47.4}, "steepest_slope_as_a_field_there_and_back_MV_per_cm": {"r²SCAN+rVV10": [18.2, 15.8], "r²SCAN": [14.5, 13.0], "PBEsol": [17.2, 15.1]}, "reversed_state's_energy_meV_per_formula_unit": {"r²SCAN+rVV10": 7.4, "r²SCAN": 5.9, "PBEsol": 5.7, "LDA": 6.5}, "no_field": "In LDA the band takes another way, or is too irregular for one.", "antipolar_shift_near_halfway_A": {"r²SCAN+rVV10": 0.38, "r²SCAN": 0.39, "PBEsol": 0.38, "LDA": 0.21}, "r²SCAN+rVV10": {"anions'_mean_travel_against_the_cations_A": 0.532, "effective_charge_of_an_anion_over_that_travel_e": -1.77, "images": {"charge_switched_uC_per_cm2": [0.0, 8.5, 19.0, 29.3, 39.0, 44.2, 43.9, 44.3, 49.0, 57.6, 68.7, 79.7, 88.2], "energy_meV_per_formula_unit": [0.0, 18.6, 58.0, 91.3, 107.4, 116.0, 114.7, 113.8, 109.6, 92.2, 60.8, 23.9, 7.4], "largest_force_left_eV_per_A": 0.08}}, "top": {"r²SCAN+rVV10": {"a_b_c_A": [5.649, 5.034, 5.21], "volume_per_cation_site_A3": 37.04, "by_element": {"Te": {"coordination": 5.6, "bond_A": 2.122, "bader_charge_e": 2.5}, "Hf": {"coordination": 5.8, "bond_A": 2.086, "bader_charge_e": 2.73}, "Zr": {"coordination": 5.7, "bond_A": 2.098, "bader_charge_e": 2.7}, "O": {"coordination": 2.9, "bond_A": 2.095, "bader_charge_e": -1.34}}, "mean_anion_shifts_from_fluorite_A": {"tetragonal_along_a": 0.54, "polar_along_c": 0.003, "antipolar_along_c": 0.366}}, "gap_eV": {"r²SCAN+rVV10": 3.34, "HSE06": 4.16}}}, "across the cation planes": {"motion": "The threefold oxygens go on through a plane of cations, by the Pbcm structure. That moves charge the opposite way to the other two routes.", "barrier_meV_per_formula_unit": {"r²SCAN+rVV10": 168.8, "r²SCAN": 173.4, "PBEsol": 163.4, "LDA": 166.2, "HSE06": 185.2}, "polarisation_uC_per_cm2": {"r²SCAN+rVV10": 75.0, "r²SCAN": 76.1, "PBEsol": 74.2, "LDA": 74.1}, "steepest_slope_as_a_field_there_and_back_MV_per_cm": {"r²SCAN+rVV10": [17.5, 18.7], "r²SCAN": [17.7, 19.0], "PBEsol": [17.7, 18.3], "LDA": [18.4, 18.8]}, "reversed_state's_energy_meV_per_formula_unit": {"r²SCAN+rVV10": -0.4, "r²SCAN": -0.6, "PBEsol": 0.1, "LDA": 0.1}, "r²SCAN+rVV10": {"anions'_mean_travel_against_the_cations_A": 0.737, "effective_charge_of_an_anion_over_that_travel_e": -2.17, "images": {"charge_switched_uC_per_cm2": [0.0, 8.0, 20.2, 36.5, 56.7, 76.5, 95.7, 114.6, 130.4, 142.5, 150.0], "energy_meV_per_formula_unit": [0.0, 12.3, 52.4, 111.0, 156.6, 168.9, 154.1, 108.4, 50.1, 9.9, -0.4], "largest_force_left_eV_per_A": 0.07}}, "top": {"r²SCAN+rVV10": {"a_b_c_A": [5.325, 4.996, 5.092], "volume_per_cation_site_A3": 33.87, "by_element": {"Te": {"coordination": 4.5, "bond_A": 2.069, "bader_charge_e": 2.47}, "Hf": {"coordination": 6.2, "bond_A": 2.117, "bader_charge_e": 2.72}, "Zr": {"coordination": 6.1, "bond_A": 2.127, "bader_charge_e": 2.67}, "O": {"coordination": 3.0, "bond_A": 2.108, "bader_charge_e": -1.33}}, "mean_anion_shifts_from_fluorite_A": {"tetragonal_along_a": 0.366, "polar_along_c": 0.662, "antipolar_along_c": 0.679}}, "gap_eV": {"r²SCAN+rVV10": 3.61, "HSE06": 4.44}}}}, "easiest_uniform_route": {"r²SCAN+rVV10": "by the tetragonal structure", "r²SCAN": "by the tetragonal structure", "PBEsol": "by the tetragonal structure", "HSE06": "with the layers changing roles", "note": "r²SCAN+rVV10 counts the second band with the layers changing roles. The other methods have only the first bands."}, "lowest_free_path_found": {"search": "PET-MAD relaxed 14 paths, towards 3 reversed states. The one that was kept, by its r²SCAN+rVV10 top, began as the route across the cation planes, taken by single rows of oxygen. It has 8 high summits in PET-MAD, of which r²SCAN+rVV10 refined 1. No path began from the second, lower band with the layers changing roles, which might have led to a lower one.", "barrier_meV_per_formula_unit": {"r²SCAN+rVV10": 59.2, "r²SCAN": 57.6, "PBEsol": 54.4, "LDA": 58.2, "HSE06": 58.8}, "PET-MAD": {"deepest_well_on_the_way_under_both_polar_states_meV_per_formula_unit": 46}, "r²SCAN+rVV10": {"barrier_eV_per_cell": 1.89, "barrier_over_the_lowest_uniform_one": 0.76, "rows_of_oxygen_at_the_top": {"under a fifth of the way": 4, "on their way": 4, "over four fifths of the way": 0}}, "top": {"r²SCAN+rVV10": {"a_b_c_A": [5.296, 5.066, 5.107], "volume_per_cation_site_A3": 34.26, "by_element": {"Te": {"coordination": 4.5, "bond_A": 2.054, "bader_charge_e": 2.48}, "Hf": {"coordination": 6.6, "bond_A": 2.132, "bader_charge_e": 2.73}, "Zr": {"coordination": 6.6, "bond_A": 2.143, "bader_charge_e": 2.68}, "O": {"coordination": 3.2, "bond_A": 2.127, "bader_charge_e": -1.34}}, "mean_anion_shifts_from_fluorite_A": {"tetragonal_along_a": 0.342, "polar_along_c": 0.422, "antipolar_along_c": 0.44}}, "gap_eV": {"r²SCAN+rVV10": 3.33, "HSE06": 4.19}}}, "changes": {"from": "Hf0.5Zr0.5O2, stress-free", "the barrier to uniform reversal by the tetragonal structure, in meV per formula unit": {"r²SCAN+rVV10": 15.9, "r²SCAN": 11.6, "PBEsol": 14.6, "LDA": 18.0, "HSE06": 9.2, "methods_agree_on_the_sign": "yes"}, "the barrier to uniform reversal with the layers changing roles, in meV per formula unit": {"r²SCAN+rVV10": 17.8, "r²SCAN": 8.0, "PBEsol": 3.5, "HSE06": 5.9, "methods_agree_on_the_sign": "yes among these, but there is no value in LDA"}, "the barrier to uniform reversal across the cation planes, in meV per formula unit": {"r²SCAN+rVV10": 20.6, "r²SCAN": 11.6, "PBEsol": 11.0, "LDA": 17.9, "HSE06": 3.7, "methods_agree_on_the_sign": "yes"}, "the barrier on the lowest free path found, in meV per formula unit": {"r²SCAN+rVV10": 2.4, "r²SCAN": -3.8, "PBEsol": -1.9, "LDA": 2.3, "HSE06": -9.0, "methods_agree_on_the_sign": "no"}, "the polarisation that reverses by the tetragonal structure, in μC/cm²": {"r²SCAN+rVV10": -9.9, "r²SCAN": -9.9, "PBEsol": -9.3, "LDA": -9.4, "methods_agree_on_the_sign": "yes"}, "the polarisation that reverses across the cation planes, in μC/cm²": {"r²SCAN+rVV10": 7.7, "r²SCAN": 7.6, "PBEsol": 7.2, "LDA": 7.4, "methods_agree_on_the_sign": "yes"}}, "r²SCAN+rVV10_structure_at_the_top_by_the_tetragonal_structure": {"cell_A": [[10.574, 0.0, 0.0], [0.0, 10.24, 0.0], [0.0, 0.0, 10.214]], "fractional_positions": {"Te": "0.9756 0.9930 0.0291; 0.2256 0.4782 0.2541; 0.4924 0.5097 0.5184; 0.5354 0.7671 0.7739", "Hf": "0.9885 0.0025 0.5381; 0.0117 0.2409 0.7846; 0.9904 0.5011 0.5364; 0.0151 0.7422 0.2881; 0.2411 0.2341 0.5348; 0.2395 0.7285 0.5274; 0.5050 0.2502 0.2792; 0.5016 0.2487 0.7710; 0.4855 0.5136 0.0298; 0.5134 0.7437 0.2771; 0.7543 0.0214 0.7702; 0.7286 0.2492 0.0306; 0.7405 0.2584 0.5230; 0.7340 0.7389 0.0345", "Zr": "0.0055 0.2342 0.2888; 0.9783 0.5142 0.0249; 0.0158 0.7411 0.7748; 0.2568 0.0057 0.2759; 0.2706 0.9952 0.7689; 0.2405 0.2297 0.0202; 0.2612 0.4942 0.7869; 0.2409 0.7444 0.0263; 0.4881 0.0103 0.0330; 0.4922 0.9983 0.5079; 0.7532 0.0187 0.2823; 0.7657 0.5112 0.2799; 0.7579 0.5068 0.7805; 0.7609 0.7542 0.5188", "O": "0.1423 0.1341 0.1628; 0.1035 0.0963 0.4040; 0.1447 0.1033 0.6524; 0.1138 0.1058 0.9002; 0.0836 0.3844 0.1491; 0.1690 0.3329 0.3706; 0.0763 0.3413 0.6153; 0.1610 0.3488 0.8796; 0.1306 0.6228 0.1510; 0.1084 0.6097 0.4113; 0.1402 0.6032 0.6581; 0.1037 0.6143 0.9044; 0.0701 0.8504 0.1114; 0.1783 0.8401 0.3574; 0.0856 0.8461 0.6111; 0.1834 0.8415 0.8549; 0.3895 0.1452 0.1511; 0.3547 0.1339 0.4014; 0.4030 0.1165 0.6480; 0.3583 0.1340 0.8958; 0.3244 0.3958 0.1149; 0.4103 0.3838 0.3984; 0.3288 0.3484 0.6593; 0.4225 0.3918 0.8816; 0.3929 0.6512 0.1503; 0.3883 0.6662 0.4132; 0.3746 0.5914 0.6431; 0.3483 0.6204 0.9145; 0.3153 0.9144 0.0986; 0.4271 0.9138 0.3372; 0.3393 0.8821 0.6034; 0.4330 0.9032 0.8669; 0.6306 0.1140 0.1514; 0.6071 0.1321 0.3999; 0.6523 0.1390 0.6511; 0.6045 0.1149 0.8983; 0.5719 0.3555 0.1241; 0.6649 0.3665 0.3707; 0.5781 0.3701 0.6301; 0.6697 0.3567 0.8711; 0.6361 0.6095 0.1502; 0.6436 0.6421 0.3866; 0.6645 0.6471 0.6584; 0.6112 0.6158 0.9087; 0.5808 0.8540 0.1182; 0.6587 0.8860 0.3977; 0.5973 0.8936 0.6448; 0.6779 0.8513 0.8697; 0.8660 0.1665 0.1663; 0.8571 0.1330 0.4125; 0.8966 0.1382 0.6556; 0.8513 0.1482 0.8981; 0.8211 0.4127 0.1065; 0.9173 0.3921 0.3749; 0.8255 0.4061 0.6169; 0.9239 0.4039 0.8611; 0.8850 0.6512 0.1534; 0.8760 0.6343 0.4028; 0.9016 0.6381 0.6498; 0.8558 0.6422 0.9023; 0.8204 0.9070 0.1208; 0.9138 0.8878 0.3808; 0.8408 0.8984 0.6353; 0.9261 0.8985 0.8763"}}, "notes_on_the_results": {"doubts": ["In LDA the band with the layers changing roles settled on another way than in r²SCAN+rVV10, so its top (82.6 meV per formula unit) isn't counted as this route's barrier."]}, "run_times": ["tighter r²SCAN+rVV10 relaxations of the phases in our DFT code, 14 runs (96 atoms): 67 to 460 s each on 8 vCPUs (AMD EPYC, Intel Xeon).", "one route's r²SCAN+rVV10 relaxations and elastic bands in our DFT code, with starts and steps from PET-MAD, 5 runs (96 atoms): 984 to 3,289 s each on 8 vCPUs (AMD EPYC, Intel Xeon).", "a search for paths with PET-MAD, and its r²SCAN+rVV10 saddles in our DFT code, 2 runs (96 atoms): 1,223 to 1,964 s each on 16 vCPUs (AMD EPYC).", "r²SCAN+rVV10 single points in our DFT code, with a search for lower electronic states and Bader charges (96 atoms): 816 s on 16 vCPUs (AMD EPYC).", "the phases, bands and saddle relaxed again in r²SCAN, in our DFT code, with steps from PET-MAD (96 atoms): 3,062 s on 8 vCPUs (AMD EPYC).", "tighter r²SCAN relaxations of the phases in our DFT code (96 atoms): 883 s on 8 vCPUs (Intel Xeon).", "r²SCAN single points in our DFT code, with a search for lower electronic states (96 atoms): 403 s on 16 vCPUs (AMD EPYC).", "the phases, bands and saddle relaxed again in PBEsol, in our DFT code, with steps from PET-MAD (96 atoms): 1,330 s on 8 vCPUs (AMD EPYC).", "tighter PBEsol relaxations of the phases in our DFT code (96 atoms): 276 s on 8 vCPUs (Intel Xeon).", "PBEsol single points in our DFT code, with a search for lower electronic states (96 atoms): 82 s on 16 vCPUs (AMD EPYC).", "the phases, bands and saddle relaxed again in LDA, in our DFT code, with steps from PET-MAD (96 atoms): 2,546 s on 8 vCPUs (AMD EPYC).", "tighter LDA relaxations of the phases in our DFT code (96 atoms): 137 s on 8 vCPUs (AMD EPYC).", "LDA single points in our DFT code, with a search for lower electronic states (96 atoms): 255 s on 16 vCPUs (Intel Xeon).", "HSE06 single points in our DFT code, with a search for lower electronic states (96 atoms): 84 s on one H200.", "r²SCAN+rVV10 single points in our DFT code, with a search for lower electronic states and Berry phases (96 atoms): 1,352 s on 16 vCPUs (AMD EPYC).", "r²SCAN single points in our DFT code, with a search for lower electronic states and Berry phases (96 atoms): 1,070 s on 16 vCPUs (AMD EPYC).", "PBEsol single points in our DFT code, with a search for lower electronic states and Berry phases (96 atoms): 205 s on 16 vCPUs (AMD EPYC).", "LDA single points in our DFT code, with a search for lower electronic states and Berry phases (96 atoms): 256 s on 16 vCPUs (AMD EPYC).", "r²SCAN+rVV10 single points in our DFT code, with a search for lower electronic states, 3 runs (96 atoms): 100 to 205 s each on 16 vCPUs (AMD EPYC).", "HSE06 single points in our DFT code, with a search for lower electronic states (96 atoms): 83 s on one H100."]}